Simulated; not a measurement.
{"property": "formation energy and charge levels of a defect in a 2D semiconductor or insulator", "host": "monolayer InSe (GaSe type)", "formula": "InSe", "defect": "Y on a site of In", "symbol": "Y_In", "series": ["Atoms on a site of In, in monolayer InSe, with what is put in changing", "Monolayers with Y on the site of a cation, with the host changing"], "method": "Plane-wave PAW DFT in our DFT code, on a free-standing monolayer that repeats only in its plane, with no symmetry and no vibrations. r²SCAN+rVV10 made 78 rough relaxations in a cell of 36 sites at one k-point, from different sites, remade bonds, random moves and net spins, and from the lowest neutral shapes among 120 relaxations in a learned potential. The search had no starts from the learned potential PET-MAD. In 3,051 other cases its starts gave a neutral form over 0.1 eV (4% of a typical gap) below the other first starts' in 1.0%, and such a form of another defect in 2.4%. That test covered only neutral states. r²SCAN+rVV10 relaxed the lowest few at each charge in the main cell of 144 sites at Γ, and HSE06, which has no dispersion here, relaxed the lowest few of those, and each charge's shape at the next. r²SCAN+rVV10 also tried HSE06's lowest. rev-vdW-DF2 relaxed only r²SCAN+rVV10's lowest, or failing that HSE06's. Each of these three functionals has its own lattice, which is held. Forces were brought under 0.025 eV/Å. The charges from −2 to +2 were tried. The screened hybrid is a single point on HSE06's structure. It is r²SCAN with a share of exact exchange that follows the sheet's calculated screening, from 14% at short range to 100% at long range. Spin–orbit coupling is only in the values that name it, which are single points with any moment along the normal. Each listed charge's lowest state in the main cell was tested by our DFT code's search for lower electronic states. A charged cell is corrected to a lone defect by our own form of the dielectric-slab correction (after Komsa and others, Phys. Rev. X 4, 031044), with r²SCAN+rVV10's static polarisabilities and the far atoms' potentials.", "lab_check_and_known_error": "This kind missed its lab check for levels, sites and ionisation energies, and passed it for the type of doping. The levels were measured by tunnelling in Mo and W dichalcogenides on substrates, while these sheets are free, and are themselves uncertain by 0.1 to 0.35 eV. With spin–orbit shifts added, HSE06's one-electron levels missed 21 measured depths by 0.30 eV on average (14% of the gap, against a mark of 10%), mostly by being shallower, and ordered 87% of clearly different pairs rightly. Its charge transition levels missed 12 by 0.29 eV (15%), the screened hybrid's by 0.27 (14%), and both ordered only 55% rightly. HSE06 had the measured type of doping in 24 of 26 cases, and the site, shape or spin in 10 of 14, some of them measured on thicker crystals, and two hosts' ionisation energies missed by 3% on average. Before doubtful measurements were set aside those were 25 of 29, 10 of 15 and, for three hosts, 6%. No formation energy was checked against a measurement. In r²SCAN+rVV10, and mostly in Mo and W dichalcogenides, a cell about twice as large moved formation energies and levels by 0.02 eV on average (under 1% of the mean energy or gap), though a shallow carrier's can move by 0.2. In that functional VASP repeated 49 formation energies to 0.02 eV on average (0.7% of their mean size), and 99 levels to under 0.01 eV (0.3% of the gap). In 59 cases from across this kind, a search with three times the starts found an HSE06 state that was over 0.1 eV lower (4% of a typical gap) at 10 of 195 charges, by up to 0.85 eV, though at none in a Mo or W dichalcogenide.", "definitions": "A defect counts as named while its guests stay near their sites and no other atom leaves its own by most of a bond. Other defects of the same atoms, such as swaps, weren't searched in full. Charge transition levels are thermodynamic, between the lowest shapes and spins found at each charge, and include the weakly screened energy of charging a sheet in vacuum. Of the band gaps, only the screened hybrid's and G₀W₀'s have that energy too, so a level just beyond another method's edge (a negative depth) can be inside a free sheet's gap. The screened hybrid's depths can be a few tenths of an eV too large, as its gap is mostly wider than G₀W₀'s and lacks spin–orbit coupling. A substrate or a dielectric would narrow the gap, and make donors and acceptors shallower. A carrier spreads over the cell if its mean weight on the outer half of the atoms is over 60% of that on all. A charge that is only such a carrier isn't counted, and a method that doesn't hold a charge has no value for its levels. A defect that is positive at mid-gap acts as a donor, and one that is negative as an acceptor, while a neutral one may still be a deep trap. There two charges are given where a level lies within 0.1 eV, and a neutral defect's spread carrier counts as given up. The screening length is 2π times the in-plane polarisability. One-electron levels are Kohn–Sham eigenvalues above that method's valence band, aligned by the far atoms with no charge correction. They're among the ten bands on either side of the last filled one, less those that spread over the cell. Without spin or spin–orbit coupling each holds two electrons. HSE06's solid reservoirs have r²SCAN+rVV10's cells, which are scaled to its own minimum unless they hold layers, chains or molecules. In a limit that is rich in one of the host's elements, the monolayer sets the other's, and no further compound is considered. A method in which the monolayer is unstable against its elements has no such limits. Heights count from the bent sheet, and nearest atoms are in Å from the defect's middle, with z along the normal. Moments are Hirshfeld's. A small v is a vacancy.", "notes": ["At the charge -1, HSE06 didn't hold a further electron at the defect.", "In r²SCAN+rVV10 the level to the charge -2 lies well inside the conduction band, and isn't listed.", "In HSE06 the charge +2 is stable over less than 0.15 eV, which is within the method's error.", "In HSE06 and the screened hybrid the charge +1 is stable over less than 0.15 eV, which is within the method's error."], "host_values": {"lattice_constants_Å": {"HSE06": [4.039], "r²SCAN+rVV10": [4.007], "rev-vdW-DF2": [4.049]}, "bonds_in_HSE06_Å": {"In–Se": [2.65], "In–In": [2.8]}, "band_gap_eV": {"HSE06": 2.27, "screened hybrid": 3.18, "r²SCAN+rVV10": 2.07, "rev-vdW-DF2": 1.46, "r²SCAN+rVV10 with spin–orbit coupling": 2.05, "G₀W₀ from r²SCAN, on HSE06's structure": 3.02}, "valence_band_from_the_vacuum_eV": {"HSE06": -6.43, "screened hybrid": -6.95, "r²SCAN+rVV10": -6.27, "rev-vdW-DF2": -6.16, "r²SCAN+rVV10 with spin–orbit coupling": -6.24}, "static_screening_length_in_r²SCAN+rVV10_Å": 40.1, "carriers_trapped_by_the_perfect_sheet": {"about": "In the same cells and methods, the sheet with no defect was searched for a pair of holes or of electrons that traps itself, from joined atoms and broken bonds, and in HSE06 for a single carrier, from a few distortions. A positive depth means that they are lower trapped than in the band, and a negative one that the state is metastable. No barrier to trapping was calculated, and none of this was checked against a measurement.", "states": [{"carriers": "a hole", "structure_in_HSE06": "No bond is made or broken. The largest moment is 0.09 μB, on Se.", "transition": "(+1/0)", "above_the_valence_band_eV": {"HSE06": -0.24, "screened hybrid": 0.2}}, {"carriers": "two holes", "structure_in_HSE06": "One In lies 1.09 Å outwards from a site of In, with 3 Se at 2.52 Å. One In lies 1.09 Å outwards from a site of In, with 3 Se at 2.52 Å. Those two sites are 2.80 Å apart, one above the other.", "transition": "(+2/0)", "above_the_valence_band_eV": {"HSE06": -0.41, "screened hybrid": -0.05, "r²SCAN+rVV10": -0.74}}]}, "formation_energy_eV_per_formula_unit": {"HSE06": -1.29, "r²SCAN+rVV10": -1.2, "rev-vdW-DF2": -0.89}}, "formation_energy_when_neutral_eV": {"from hcp Y and solid In (I4/mmm)": {"HSE06": -1.64, "r²SCAN+rVV10": -1.56, "rev-vdW-DF2": -1.55}, "on the two limits": "They are lower bounds, since a guest's own compounds with the host's elements may form first, which can raise them by several eV.", "In-rich, with Y from hcp Y": {"HSE06": -1.64, "r²SCAN+rVV10": -1.56, "rev-vdW-DF2": -1.55}, "Se-rich, with Y from hcp Y": {"HSE06": -2.93, "r²SCAN+rVV10": -2.76, "rev-vdW-DF2": -2.44}}, "charge_with_the_Fermi_level_at_mid_gap": {"HSE06": "0", "screened hybrid": "0", "r²SCAN+rVV10": "0", "rev-vdW-DF2": "0"}, "charges_stable_within_the_gap": {"HSE06": [2, 1, 0], "screened hybrid": [2, 1, 0]}, "charge_transition_levels": [{"transition": "(+2/+1)", "from_the_vacuum_eV": {"HSE06": -6.38, "screened hybrid": -6.55, "r²SCAN+rVV10": -6.53, "rev-vdW-DF2": -6.44, "r²SCAN+rVV10 with spin–orbit coupling": -6.52}, "above_the_valence_band_eV": {"HSE06": 0.05, "screened hybrid": 0.4, "r²SCAN+rVV10": -0.26, "rev-vdW-DF2": -0.28, "r²SCAN+rVV10 with spin–orbit coupling": -0.28}, "below_the_conduction_band_eV": {"HSE06": 2.22, "screened hybrid": 2.78, "r²SCAN+rVV10": 2.33, "rev-vdW-DF2": 1.75, "r²SCAN+rVV10 with spin–orbit coupling": 2.33}}, {"transition": "(+1/0)", "from_the_vacuum_eV": {"HSE06": -6.35, "screened hybrid": -6.43, "r²SCAN+rVV10": -6.33, "rev-vdW-DF2": -6.37, "r²SCAN+rVV10 with spin–orbit coupling": -6.33}, "above_the_valence_band_eV": {"HSE06": 0.09, "screened hybrid": 0.52, "r²SCAN+rVV10": -0.06, "rev-vdW-DF2": -0.21, "r²SCAN+rVV10 with spin–orbit coupling": -0.09}, "below_the_conduction_band_eV": {"HSE06": 2.18, "screened hybrid": 2.66, "r²SCAN+rVV10": 2.14, "rev-vdW-DF2": 1.67, "r²SCAN+rVV10 with spin–orbit coupling": 2.14}}], "agreement_of_the_methods": "HSE06, r²SCAN+rVV10 and rev-vdW-DF2 agree on the sign of the formation energy from the elements, and span 0.09 eV, or 5% of the largest. HSE06, screened hybrid, r²SCAN+rVV10 and rev-vdW-DF2 agree on its charge at mid-gap. From the vacuum, the 4 functionals' (+2/+1) levels span 0.17 eV, or 7% of HSE06's gap. From the vacuum, the 4 functionals' (+1/0) levels span 0.10 eV, or 4% of HSE06's gap.", "states": [{"charge": 2, "method": "HSE06", "net_spin_μB": 0, "structure": "One In lies 1.07 Å outwards and 0.34 Å sideways from a site of In, with 3 Se at 2.50 (×2) and 2.56 Å. One Se lies 1.50 Å inwards and 0.57 Å sideways from a site of Se, with 3 In at 2.56 and 2.93 (×2) Å and 1 Y at 2.91 Å. One Y lies 0.11 Å outwards and 0.39 Å sideways from a site of In, with 4 Se at 2.70 (×3) and 2.91 Å and 2 In at 3.93 Å. The sheet bends by 0.3 Å across the cell.", "Bader_charges_e": ["In +1.09", "Se -1.03", "Y +1.93"], "one_electron_levels_in_the_gap_eV": {"HSE06": ["1.95: empty, 52% on Se, 47% on In", "2.00: empty, 53% on In, 29% on Se, 18% on Y"], "r²SCAN+rVV10 with spin–orbit coupling": ["1.56 (×2): empty", "1.60 (×2): empty", "2.01 (×2): empty"]}, "charge_correction_eV": 2.75, "nearest_atoms": ["In 0.00 -1.37 -2.47", "Se 0.00 0.72 -1.01", "Y 0.00 -0.65 1.55", "Se 2.26 -2.35 -2.89", "Se -2.27 -2.35 -2.89", "Se -2.02 -2.20 2.45", "Se 2.02 -2.20 2.46", "Se 0.00 1.60 3.04", "In 2.29 2.56 -0.96", "In -2.29 2.56 -0.96", "Se -1.96 4.68 -2.45", "Se 1.96 4.68 -2.45", "In 2.14 2.64 1.83", "In -2.14 2.64 1.83", "Se 3.97 1.36 -2.56", "Se -3.97 1.36 -2.56", "In 2.04 -4.71 -1.51", "In -2.05 -4.71 -1.51", "In 2.02 -4.59 1.28", "In -2.02 -4.59 1.28"]}, {"charge": 1, "method": "HSE06", "net_spin_μB": 1, "structure": "One Se lies 1.41 Å inwards and 0.41 Å sideways from a site of Se, with 3 In at 2.64 and 2.79 (×2) Å and 1 Y at 2.96 Å. One Y lies 0.33 Å sideways from a site of In, with 4 Se at 2.73 (×3) and 2.96 Å and 3 In at 3.34 and 3.98 (×2) Å. Those two sites are 4.67 Å apart. The sheet bends by 0.3 Å across the cell.", "largest_moments_μB": ["In 0.34", "Y 0.17", "Se 0.11", "Se 0.11", "Se 0.08"], "Bader_charges_e": ["Se -1.02", "Y +1.89"], "one_electron_levels_in_the_gap_eV": {"HSE06": ["0.20: up, filled, 45% on Se, 44% on In, 11% on Y", "1.47: down, empty, 47% on In, 41% on Se, 12% on Y"], "r²SCAN+rVV10 with spin–orbit coupling": ["0.10: filled", "1.01: empty"]}, "charge_correction_eV": 0.68, "nearest_atoms": ["Se 0.00 0.40 -1.12", "Y 0.00 -1.20 1.38", "Se 2.01 -2.67 2.48", "Se -2.01 -2.67 2.48", "In 0.00 -2.15 -1.82", "Se 0.00 1.05 2.94", "In -2.24 2.05 -1.00", "In 2.24 2.05 -1.00", "Se -1.97 4.21 -2.47", "Se 1.97 4.21 -2.47", "Se 3.98 0.85 -2.56", "Se -3.98 0.85 -2.56", "In -2.13 2.14 1.79", "In 2.13 2.14 1.79", "In 2.02 -5.03 1.25", "In -2.02 -5.03 1.25", "In 4.10 -1.49 1.38", "In -4.10 -1.49 1.38"], "next_states_found": [{"higher_by_eV": {"HSE06": 0.04}, "net_spin_μB": 1, "structure": "One Y lies 0.32 Å outwards from a site of In, with 3 Se at 2.69 Å and 1 In at 3.43 Å."}, {"higher_by_eV": {"HSE06": 0.33}, "net_spin_μB": 1, "structure": "One Y lies 0.60 Å outwards from a site of In, with 3 Se at 2.71 Å and 1 In at 3.16 Å."}]}, {"charge": 0, "method": "HSE06", "net_spin_μB": 0, "structure": "One Y lies 0.58 Å outwards from a site of In, with 3 Se at 2.71 Å and 1 In at 3.16 Å.", "Bader_charges_e": ["Y +1.87"], "one_electron_levels_in_the_gap_eV": {"HSE06": [], "r²SCAN+rVV10 with spin–orbit coupling": []}, "nearest_atoms": ["Y 0.00 0.00 2.04", "In 0.00 0.00 -1.11", "Se 2.24 -1.30 2.83", "Se -2.24 -1.30 2.83", "Se 0.00 2.59 2.83", "In -2.05 3.54 1.41", "In 2.05 -3.55 1.41", "In -2.05 -3.55 1.41", "In 4.09 0.00 1.41", "In 2.05 3.54 1.41", "In -4.09 0.00 1.41"], "next_states_found": [{"higher_by_eV": {"HSE06": 0.44}, "net_spin_μB": 0, "structure": "One Se lies 1.34 Å inwards and 0.41 Å sideways from a site of Se, with 3 In at 2.69 (×2) and 2.83 Å and 1 Y at 3.06 Å. One Y lies 0.32 Å sideways from a site of In, with 4 Se at 2.75 (×2), 2.77 and 3.06 Å and 1 In at 3.08 Å. Those two sites are 4.67 Å apart. The sheet bends by 0.3 Å across the cell."}]}], "lowest_neutral_shapes_of_the_search": [{"method": "r²SCAN+rVV10, roughly, in the small cell", "above_the_lowest_eV": 0.0, "net_spin_μB": 0, "structure": "One Y lies 0.48 Å outwards and 0.08 Å sideways from a site of In, with 3 Se at 2.69 (×2) and 2.71 Å and 1 In at 3.12 Å."}, {"method": "r²SCAN+rVV10, roughly, in the small cell", "above_the_lowest_eV": 0.37, "net_spin_μB": 0, "structure": "One Se lies 1.21 Å inwards and 0.46 Å sideways from a site of Se, with 3 In at 2.67 (×2) and 2.84 Å and 1 Y at 3.04 Å. One Y lies 0.10 Å inwards and 0.42 Å sideways from a site of In, with 4 Se at 2.75 (×3) and 3.04 Å and 4 In at 3.06, 3.90, 3.95 and 3.98 Å. Those two sites are 4.67 Å apart."}], "run_times": ["r²SCAN+rVV10 single point in our DFT code (36 atoms): 12 s on 4 vCPUs (AMD EPYC).", "r²SCAN+rVV10 rough relaxations of the search, up to eight in turn, in our DFT code, 17 runs (36 atoms): 71 to 1,042 s each on 4 vCPUs (AMD EPYC 9755).", "relaxations with a learned potential, and not DFT (36 atoms): 3 s on one shared H100.", "r²SCAN+rVV10 single point in our DFT code, 5 runs (144 atoms): 79 to 338 s each on 16 vCPUs (AMD EPYC, AMD EPYC 9755, Intel Xeon 6975P-C).", "r²SCAN+rVV10 relaxation in our DFT code, 12 runs (144 atoms): 189 to 625 s each on 16 vCPUs (AMD EPYC 9755, Intel Xeon 6975P-C).", "HSE06 single point in our DFT code (144 atoms): 15 s on one H200.", "HSE06 relaxation in our DFT code, 12 runs (144 atoms): 14 to 49 s each on one H100.", "r²SCAN+rVV10 relaxation in our DFT code, in which at least one calculation stopped for want of memory (144 atoms): 552 s on 16 vCPUs (AMD EPYC 9755).", "r²SCAN+rVV10 relaxation in our DFT code (144 atoms): 18 s on one H100.", "HSE06 search for a lower electronic state in our DFT code, 4 runs (144 atoms): 50 to 62 s each on one H100.", "r²SCAN+rVV10 search for a lower electronic state in our DFT code, 4 runs (144 atoms): 495 to 865 s each on 16 vCPUs (AMD EPYC 9755, Intel Xeon 6975P-C).", "screened hybrid single point in our DFT code (144 atoms): 53 s on one H200.", "screened hybrid single point with a search for a lower electronic state in our DFT code, 3 runs (144 atoms): 71 to 172 s each on one H100.", "rev-vdW-DF2 single point in our DFT code (144 atoms): 48 s on 16 vCPUs (AMD EPYC).", "rev-vdW-DF2 relaxation with a search for a lower electronic state in our DFT code, 3 runs (144 atoms): 195 to 460 s each on 16 vCPUs (AMD EPYC 9755, Intel Xeon 6975P-C).", "r²SCAN+rVV10 spin–orbit single point in our DFT code (144 atoms): 18 s on one H200.", "r²SCAN+rVV10 spin–orbit single point with a search for a lower electronic state in our DFT code, 3 runs (144 atoms): 31 to 52 s each on one H100."]}